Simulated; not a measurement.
{"material": "A free film of polar orthorhombic (Pca2₁) HfO2 with (011) faces, 8 layers of cations thick, at +1.5% biaxial strain, bare", "series": ["A free film of polar orthorhombic (Pca2₁) HfO2 with (011) faces, 8 layers of cations thick, bare. What changes is the strain.", "A free film of HfO2 with faces that come from the fluorite cube's {110}, 8 layers of cations thick, at +1.5% biaxial strain, bare. What changes is the phase and its face.", "A free film of a compound in the phase polar orthorhombic (Pca2₁) with (011) faces, 8 layers of cations thick, at +1.5% biaxial strain, bare. What changes is the compound.", "A free film of polar orthorhombic (Pca2₁) HfO2 with (011) faces, 8 layers of cations thick, at +1.5% biaxial strain. What changes is what cancels the polarisation's bound charge."], "method": "Plane-wave PAW DFT in VASP 6.6.1, with static nuclei and a 600 eV cutoff, on a neutral periodic film of Hf16O32 with 14 Å of vacuum and a dipole correction. It was cut from the crystal's r²SCAN+rVV10 structure (indexed on a cell of 5.225, 5.015 and 5.038 Å at 90.0°, 90.0° and 90.0°), with a face of 5.303 × 7.215 Å at 90.0°. Energies are on a 2×1 k-mesh that is shifted off Γ. Levels are on a 2×2 one with Γ, which can miss a band's edge, and so are HSE06's energies, as differences from r²SCAN+rVV10's. One-shot HSE06 is HSE06's energy and levels on r²SCAN+rVV10's orbitals, without self-consistency. There is no vibrational energy, substrate or electrode. The learned potential PET-MAD, with an electrostatic term of ours, relaxed 487 arrangements of a face on 1 cut between the layers of cations, with the inside held, and then 43 whole films. It also relaxed 5 starts made from the forms that like films take at another thickness or strain, in a smaller cell or in a like compound. With steps from PET-MAD, r²SCAN+rVV10 relaxed 2 structures, and this is the lowest that keeps the phase. The others ended -1.32 eV from it. One that only DFT keeps may have little or no barrier against leaving its phase. No larger cell was searched, and no other phase unless this film or a like one fell into it. Every atom was free, with no symmetry. The other functionals' values are single points on that structure and on its crystal's. By our own marks, a film keeps its phase if at most a twentieth of its middle layers' bonds break, as few are new, and as vectors they lie within 0.35 Å of the crystal's on average. A bond that moves by over 1.2 Å counts as broken.", "known_errors": ["r²SCAN+rVV10's bare surface energies, as means over Wulff shapes, against 17 measured on oxides, nearly all by calorimetry on powders: 28% off on average (our mark is 25%), and 7 are too large in size; the changes between them are 79% off (mark 50%), and 37 of 49 go the right way. This missed our marks. The measurements disagree too: monoclinic ZrO2 has 3.45 J/m² by its heat of solution (Radha et al., 2009), and 1.93 by that of adsorbing water (Drazin and Castro, 2015).", "r²SCAN+rVV10's shifts of the outer atoms, against 18 from diffraction on TiO2, Al2O3, MgO and ZnO: 64% off on average (our mark is 40%), and 12 are too large in size; 16 of 18 have the right sign. This missed our marks.", "The crystals' ionisation energies in HSE06, one-shot or self-consistent, against 9 from photoemission on oxides and GaN: 7% off on average (our mark is 10%), and 3 are too large in size; the changes between them are 71% off (mark 50%), and 24 of 27 go the right way. This missed our marks.", "A search with twice the effort, from another seed, found a lower form, by over 0.02 J/m², in 0 of 40 bare films that keep their phase. The largest gain was 0.00 J/m², or 0% of their mean surface energy.", "The records give the forms so found, but a film with no such start may have missed as much.", "In PBEsol, Quantum ESPRESSO's energies for each area differ from VASP's by 1.1% on average, in 82 of our bare films.", "On average over the 348 of our bare HfO2 films that had both, one-shot HSE06 differs from self-consistent HSE06 by 0.3% in the energy for each area, +0.05 eV (+0.6%) in the ionisation energy and +0.13 eV (+2.5%) in the gap.", "Another code, our DFT code, with its own PAW files, puts the polar, antipolar and tetragonal crystals' r²SCAN+rVV10 energies over the monoclinic's within 2.1 meV per cation of VASP's, and within 3.5%."], "doubts": ["Some of these results are doubtful; see the notes after them."], "thickness_at_the_crystal's_density_nm": 1.4, "r²SCAN+rVV10_phase": "Of the 81 bonds that its middle has as cut, it has broken 2, and it has made 2 new. As vectors they lie 0.33 Å from the crystal's. The coordination there is 6.3. So it keeps its phase. It is only metastable, as another film that was found lies 1.32 eV a cell (83 meV per cation) lower in r²SCAN+rVV10, at the same lattice. Of the 81 bonds that that one's middle has as cut, it has broken 10, and it has made 9 new. As vectors they lie 0.67 Å from the crystal's. The coordination there is 6.2. So it has left its phase, as it was cut. Of the compound's crystals that we calculated, each turned and strained to fit, the nearest to its middle is tetragonal (P4₂/nmc), with the atoms a root-mean-square 0.25 Å off, and the next is cubic P-43m (the rhombohedral R3m phase before any strain), at 0.33 Å. That is no close fit.", "energies": {"about": "The film's energy over that of its crystal under the same strain, for the area of its two faces, so it's their mean.", "excess_energy_J_per_m2": {"r²SCAN+rVV10": 2.086, "r²SCAN": 1.823, "PBEsol": 1.695, "LDA": 1.913, "one-shot HSE06": 1.665, "HSE06": 1.658, "spread_as_percent_of_the_main_value": 21}, "the_compound's_usual_phase": "monoclinic (P2₁/c)", "the_film's_energy_over_that_phase's_crystal_meV_per_cation": {"r²SCAN+rVV10": 685.8, "r²SCAN": 617.8, "PBEsol": 582.9, "LDA": 655.8, "one-shot HSE06": 584.2, "HSE06": 582.6}, "its_own_crystal's_part_of_that_meV_per_cation": {"r²SCAN+rVV10": 63.0, "r²SCAN": 73.6, "PBEsol": 76.9, "LDA": 84.8, "one-shot HSE06": 87.1, "HSE06": 87.7}}, "r²SCAN+rVV10_stress": {"about": "The film's stress beyond its crystal's, as the mean of its two faces. It's positive where a face would shrink, and x is along the cell's first axis.", "excess_stress_N_per_m": {"xx": -3.03, "yy": 2.2, "xy": -2.28}, "the_crystal's_own_GPa": {"xx": 6.23, "yy": 5.34, "xy": 0.01}}, "r²SCAN+rVV10_polarisation": {"the_crystal's_bound_charge_by_formal_charges": "0.85 e on each face of the cell (35 μC/cm²), positive on the bottom", "cations'_mean_shift_against_the_anions_along_x_y_and_the_normal_A": {"in_the_crystal": [0.0, 0.204, -0.186], "in_the_film's_middle": [0.012, 0.112, -0.04]}, "about_that_shift": "The film's is the crystal's, plus the mean change in each middle cation's offset from the centre of the 8 anions that are its nearest in the unstrained crystal.", "that_shift_in_the_middle_along_the_crystal's_as_percent_of_it": 40}, "levels_eV": {"the_top's_vacuum_over_the_bottom's": {"r²SCAN+rVV10": 1.72, "r²SCAN": 1.72, "PBEsol": 1.56, "LDA": 1.55, "HSE06": 1.83}, "about_the_edges": "Against the vacuum beside each face. The film's own edges are its last filled and first empty levels, wherever in the film they lie. The crystal's edges are those of the bulk, placed by the mean potential at the middle layers' cations, so they leave out surface states and confinement.", "the_film's_own_edges": {"r²SCAN+rVV10": {"top": {"ionisation_energy": 6.43, "electron_affinity": 3.55}, "bottom": {"ionisation_energy": 4.71, "electron_affinity": 1.83}, "gap": 2.88}, "one-shot HSE06": {"top": {"ionisation_energy": 7.18, "electron_affinity": 3.27}, "bottom": {"ionisation_energy": 5.46, "electron_affinity": 1.55}, "gap": 3.91}, "HSE06": {"top": {"ionisation_energy": 7.12, "electron_affinity": 3.44}, "bottom": {"ionisation_energy": 5.29, "electron_affinity": 1.61}, "gap": 3.68}}, "the_crystal's_edges": {"r²SCAN+rVV10": {"top": {"ionisation_energy": 7.14, "electron_affinity": 2.2}, "bottom": {"ionisation_energy": 5.42, "electron_affinity": 0.48}, "gap": 4.94}, "one-shot HSE06": {"top": {"ionisation_energy": 7.89, "electron_affinity": 1.7}, "bottom": {"ionisation_energy": 6.17, "electron_affinity": -0.02}, "gap": 6.19}, "HSE06": {"top": {"ionisation_energy": 7.89, "electron_affinity": 1.79}, "bottom": {"ionisation_energy": 6.06, "electron_affinity": -0.04}, "gap": 6.1}}}, "r²SCAN+rVV10_structure": {"about": "Coordinations are Hoppe's effective ones, with their weighted bond lengths. An anion's charge is Bader's, with its hydrogens'. A face's anions are those down to 1.2 Å under its outer layer of cations.", "space_group_within_0.05_A": "P1", "its_cut_leaves_two_like_faces": false, "the_crystal": {"coordination": 6.7, "bond_A": 2.139, "bader_charge_e": 2.67, "anions": ["4 O on 3 cations at 2.11 Å, -1.32 e", "4 O on 4 cations at 2.19 Å, -1.34 e"]}, "layers_of_cations_from_the_top": {"coordination": [5.2, 5.9, 6.7, 6.5, 6.1, 6.0, 6.6, 5.3], "bond_A": [2.08, 2.12, 2.129, 2.119, 2.106, 2.106, 2.143, 2.073], "bader_charge_e": [2.6, 2.64, 2.66, 2.65, 2.65, 2.65, 2.66, 2.57]}, "spacings_between_them_A": [1.4, 2.062, 1.45, 2.035, 1.646, 2.049, 1.29], "their_changes_from_the_crystal's_percent": [-20.3, 17.4, -17.4, 15.9, -6.3, 16.7, -26.5], "each_face's_anions_and_any_foreign_ones_inside": {"top": ["2 O on 2 cations at 2.01 Å, -1.25 e", "3 O on 3 cations at 2.12 Å, -1.31 e"], "bottom": ["1 O on 2 cations at 2.00 Å, -1.28 e", "3 O on 3 cations at 2.14 Å, -1.33 e"]}, "cell_A": [[5.303, 0.0, 0.0], [0.0, 7.215, 0.0], [0.0, 0.0, 27.1]], "fractional_positions": {"O": "0.3611 0.9803 0.7420; 0.2303 0.5008 0.7259; 0.8192 0.8602 0.7195; 0.6871 0.4547 0.7186; 0.0854 0.2170 0.6761; 0.5857 0.1424 0.6576; 0.1918 0.7501 0.6569; 0.6759 0.7045 0.6460; 0.8103 0.3913 0.6030; 0.2885 0.4656 0.5988; 0.2396 0.0112 0.5926; 0.7366 0.9660 0.5823; 0.1065 0.7293 0.5443; 0.6189 0.6350 0.5311; 0.2243 0.2484 0.5216; 0.7259 0.2307 0.5194; 0.3473 0.9325 0.4806; 0.9093 0.5247 0.4642; 0.8334 0.9327 0.4622; 0.4192 0.4569 0.4442; 0.1564 0.1956 0.4154; 0.2621 0.7445 0.3948; 0.6579 0.1412 0.3923; 0.7620 0.7072 0.3871; 0.9015 0.3839 0.3413; 0.3664 0.4662 0.3334; 0.3209 0.0011 0.3298; 0.8202 0.9623 0.3203; 0.7504 0.6235 0.2749; 0.2327 0.7358 0.2668; 0.3160 0.2339 0.2600; 0.8411 0.2260 0.2580", "Hf": "0.4062 0.2351 0.7163; 0.4751 0.7319 0.7136; 0.9635 0.4975 0.6704; 0.9174 0.9680 0.6562; 0.4284 0.7485 0.5893; 0.4990 0.2313 0.5850; 0.9771 0.4709 0.5395; 0.0146 0.0012 0.5279; 0.4942 0.1806 0.4586; 0.5746 0.7045 0.4585; 0.0931 0.4818 0.4029; 0.9907 0.9620 0.3928; 0.5273 0.7328 0.3260; 0.5911 0.2263 0.3184; 0.0625 0.4639 0.2784; 0.0984 0.0049 0.2708"}}, "notes_on_the_results": {"doubts": ["By formal charges, the crystal's polarisation and any moved ions leave over 11 μC/cm² on each face. So its energy and stress include those of the field and the changed polarisation throughout it, and aren't its faces' own.", "Any faces with which it leaves its phase are passed over, so its faces needn't be those that it has at other thicknesses.", "No barrier towards the lower film was calculated, so this one may only rest on a shoulder on the way there."]}, "run_times": ["a crystal's r²SCAN+rVV10 relaxation in VASP, with steps from PET-MAD, 6 runs (12 atoms): 264 to 519 s each on 8 vCPUs (AMD EPYC).", "a crystal's r²SCAN+rVV10 relaxation in VASP, with steps from PET-MAD, 4 runs (12 to 24 atoms): 415 to 569 s each on 16 vCPUs (AMD EPYC, Intel Xeon).", "a search of the faces with the learned potential PET-MAD, 2 runs (48 atoms): 375 to 613 s each on 16 vCPUs (AMD EPYC).", "a film's r²SCAN+rVV10 relaxation in VASP, with steps from PET-MAD, 2 runs (48 atoms): 336 to 2,124 s each on 16 vCPUs (AMD EPYC).", "relaxations with the learned potential PET-MAD (48 atoms): 92 s on 8 vCPUs (AMD EPYC).", "a film's single points in VASP, in r²SCAN+rVV10, r²SCAN, PBEsol and the LDA, with Bader's charges by critic2 (48 atoms): 539 s on 16 vCPUs (AMD EPYC).", "a film's one-shot HSE06 single point in VASP, after one in r²SCAN+rVV10 (48 atoms): 557 s on 16 vCPUs (AMD EPYC).", "a film's HSE06 single point in VASP, after one in r²SCAN+rVV10 (48 atoms): 3,987 s on 32 vCPUs (Intel Xeon).", "a crystal's single points in VASP, in r²SCAN+rVV10, r²SCAN, PBEsol and the LDA, with Bader's charges by critic2, 3 runs (12 atoms): 138 to 257 s each on 8 vCPUs (AMD EPYC, Intel Xeon).", "a crystal's one-shot HSE06 single point in VASP, after one in r²SCAN+rVV10, 4 runs (12 atoms): 124 to 135 s each on 8 vCPUs (AMD EPYC, Intel Xeon).", "a crystal's HSE06 single point in VASP, after one in r²SCAN+rVV10, 4 runs (12 atoms): 583 to 711 s each on 32 vCPUs (AMD EPYC, Intel Xeon).", "a crystal's single points in VASP, in r²SCAN+rVV10, r²SCAN, PBEsol and the LDA, with Bader's charges by critic2 (12 atoms): 176 s on 16 vCPUs (AMD EPYC)."]}